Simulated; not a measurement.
{"formula": "K3TaSe4", "space_group": "Pnma", "property": "infrared spectrum", "method": {"name": "r²SCAN+rVV10, from the harmonic vibrations at Γ and the Born charges, with the response to a field in r²SCAN", "program": "dft", "known_error": "In our tests of r²SCAN on 200 measured infrared and Raman lines of 41 crystals, half of the frequencies were within 1.6% and nine in ten within 7%, soft ones worst, but no intensity was compared with a measurement."}, "notes": ["By symmetry, the optical modes are 14Ag + 10B1g + 14B2g + 10B3g, seen in Raman spectra alone; 13B1u + 9B2u + 13B3u, seen in infrared spectra alone; and 10Au, seen in neither.", "Only a few kinds of bond are examined in naming a mode's motion, so it may also stretch others.", "The lines are at their harmonic, transverse frequencies. Stability away from Γ wasn't calculated. Intensities are areas, averaged over directions and for a mole of the formula as it's written. A relative one has the largest as 100, and is null where symmetry forbids the line. Brackets give the direction of the field that is absorbed. Only the main shares of the kinetic energy are given.", "The values leave out spin–orbit coupling.", "The remaining notes are on the crystal's structure and ground state.", "The gap in r²SCAN+rVV10 is typically 20 to 30% too narrow, by our tests."], "structure": {"cell": {"a": 9.59, "b": 11.022, "c": 9.652}, "sites": [["K", "4c", 0.1293, 0.25, 0.0883], ["K", "8d", 0.0563, 0.5455, 0.2915], ["Ta", "4c", 0.2116, 0.25, 0.5156], ["Se", "4c", 0.19, 0.25, 0.762], ["Se", "4c", 0.4824, 0.25, 0.0847], ["Se", "8d", 0.1663, 0.5706, 0.9475]], "relaxed_in": "r²SCAN+rVV10", "starting_structure": "a calculated one from the Materials Cloud three-dimensional crystals database, as copied in the data set Massive Atomic Diversity"}, "values": {"infrared_active_lines": 35, "strongest_line_cm-1": 284, "its_intensity_km_per_mol": 171, "total_intensity_km_per_mol": 877, "highest_polar_longitudinal_frequency_cm-1": 302, "lines": [{"frequency_cm-1": 26, "symmetry": "B1g", "relative_intensity": null, "raman_active": true, "kinetic_energy": "Se 72%, K 21%", "motion": "turns TaSe₄ groups"}, {"frequency_cm-1": 29, "symmetry": "B3g", "relative_intensity": null, "raman_active": true, "kinetic_energy": "Se 53%, K 31%, Ta 16%"}, {"frequency_cm-1": 32, "symmetry": "B1u (∥ c)", "relative_intensity": 0, "raman_active": false, "kinetic_energy": "Se 51%, Ta 35%", "motion": "shifts TaSe₄ groups"}, {"frequency_cm-1": 34, "symmetry": "Au", "relative_intensity": null, "raman_active": false, "kinetic_energy": "Se 78%, Ta 17%"}, {"frequency_cm-1": 36, "symmetry": "B2g", "relative_intensity": null, "raman_active": true, "kinetic_energy": "Se 56%, Ta 36%", "motion": "shifts TaSe₄ groups"}, {"frequency_cm-1": 38, "symmetry": "B2u (∥ b)", "relative_intensity": 14, "raman_active": false, "kinetic_energy": "Se 74%, K 25%", "motion": "turns TaSe₄ groups"}, {"frequency_cm-1": 42, "symmetry": "Ag", "relative_intensity": null, "raman_active": true, "kinetic_energy": "Se 58%, Ta 35%", "motion": "shifts TaSe₄ groups"}, {"frequency_cm-1": 43, "symmetry": "B3g", "relative_intensity": null, "raman_active": true, "kinetic_energy": "Se 74%, Ta 16%"}, {"frequency_cm-1": 44, "symmetry": "Au", "relative_intensity": null, "raman_active": false, "kinetic_energy": "Se 65%, K 24%"}, {"frequency_cm-1": 47, "symmetry": "Ag", "relative_intensity": null, "raman_active": true, "kinetic_energy": "Se 47%, Ta 37%, K 16%", "motion": "shifts TaSe₄ groups"}, {"frequency_cm-1": 51, "symmetry": "B2u (∥ b)", "relative_intensity": 1, "raman_active": false, "kinetic_energy": "Se 84%, K 16%", "motion": "turns TaSe₄ groups"}, {"frequency_cm-1": 52, "symmetry": "B3u (∥ a)", "relative_intensity": 0, "raman_active": false, "kinetic_energy": "Se 56%, Ta 39%", "motion": "shifts TaSe₄ groups"}, {"frequency_cm-1": 53, "symmetry": "B1g", "relative_intensity": null, "raman_active": true, "kinetic_energy": "Se 77%, Ta 16%"}, {"frequency_cm-1": 53, "symmetry": "Au", "relative_intensity": null, "raman_active": false, "kinetic_energy": "Se 56%, K 34%"}, {"frequency_cm-1": 53, "symmetry": "Ag", "relative_intensity": null, "raman_active": true, "kinetic_energy": "Se 77%, K 18%", "motion": "turns TaSe₄ groups"}, {"frequency_cm-1": 54, "symmetry": "B2g", "relative_intensity": null, "raman_active": true, "kinetic_energy": "Se 57%, Ta 27%, K 16%", "motion": "shifts TaSe₄ groups"}, {"frequency_cm-1": 55, "symmetry": "B1u (∥ c)", "relative_intensity": 0, "raman_active": false, "kinetic_energy": "Se 85%", "motion": "turns TaSe₄ groups"}, {"frequency_cm-1": 56, "symmetry": "B2g", "relative_intensity": null, "raman_active": true, "kinetic_energy": "Se 75%", "motion": "turns TaSe₄ groups"}, {"frequency_cm-1": 57, "symmetry": "B3u (∥ a)", "relative_intensity": 0, "raman_active": false, "kinetic_energy": "Se 85%", "motion": "turns TaSe₄ groups"}, {"frequency_cm-1": 62, "symmetry": "B3g", "relative_intensity": null, "raman_active": true, "kinetic_energy": "Se 63%, K 36%", "motion": "turns TaSe₄ groups"}, {"frequency_cm-1": 63, "symmetry": "B1g", "relative_intensity": null, "raman_active": true, "kinetic_energy": "K 63%, Se 31%"}, {"frequency_cm-1": 65, "symmetry": "B2u (∥ b)", "relative_intensity": 14, "raman_active": false, "kinetic_energy": "K 65%, Se 32%"}, {"frequency_cm-1": 66, "symmetry": "Au", "relative_intensity": null, "raman_active": false, "kinetic_energy": "K 59%, Se 41%"}, {"frequency_cm-1": 67, "symmetry": "B3g", "relative_intensity": null, "raman_active": true, "kinetic_energy": "Se 60%, K 34%", "motion": "turns TaSe₄ groups"}, {"frequency_cm-1": 67, "symmetry": "B1g", "relative_intensity": null, "raman_active": true, "kinetic_energy": "Se 64%, K 27%"}, {"frequency_cm-1": 74, "symmetry": "B3u (∥ a)", "relative_intensity": 0, "raman_active": false, "kinetic_energy": "K 69%, Se 29%"}, {"frequency_cm-1": 78, "symmetry": "Ag", "relative_intensity": null, "raman_active": true, "kinetic_energy": "Se 55%, K 43%"}, {"frequency_cm-1": 83, "symmetry": "Au", "relative_intensity": null, "raman_active": false, "kinetic_energy": "K 77%, Se 23%"}, {"frequency_cm-1": 85, "symmetry": "B2u (∥ b)", "relative_intensity": 12, "raman_active": false, "kinetic_energy": "K 90%"}, {"frequency_cm-1": 87, "symmetry": "B1g", "relative_intensity": null, "raman_active": true, "kinetic_energy": "K 55%, Se 41%"}, {"frequency_cm-1": 88, "symmetry": "Ag", "relative_intensity": null, "raman_active": true, "kinetic_energy": "K 76%, Se 21%"}, {"frequency_cm-1": 90, "symmetry": "B3g", "relative_intensity": null, "raman_active": true, "kinetic_energy": "Se 53%, K 43%", "motion": "bends TaSe₄ groups"}, {"frequency_cm-1": 91, "symmetry": "B1u (∥ c)", "relative_intensity": 31, "raman_active": false, "kinetic_energy": "K 83%"}, {"frequency_cm-1": 91, "symmetry": "B2g", "relative_intensity": null, "raman_active": true, "kinetic_energy": "Se 67%, K 32%", "motion": "bends TaSe₄ groups"}, {"frequency_cm-1": 91, "symmetry": "B3u (∥ a)", "relative_intensity": 18, "raman_active": false, "kinetic_energy": "K 78%, Se 21%"}, {"frequency_cm-1": 92, "symmetry": "B1u (∥ c)", "relative_intensity": 7, "raman_active": false, "kinetic_energy": "K 58%, Se 40%"}, {"frequency_cm-1": 96, "symmetry": "B2g", "relative_intensity": null, "raman_active": true, "kinetic_energy": "K 74%, Se 23%"}, {"frequency_cm-1": 98, "symmetry": "B1u (∥ c)", "relative_intensity": 4, "raman_active": false, "kinetic_energy": "Se 55%, K 37%"}, {"frequency_cm-1": 100, "symmetry": "B2g", "relative_intensity": null, "raman_active": true, "kinetic_energy": "K 48%, Se 37%"}, {"frequency_cm-1": 100, "symmetry": "B2u (∥ b)", "relative_intensity": 3, "raman_active": false, "kinetic_energy": "Se 75%, K 24%", "motion": "bends TaSe₄ groups"}, {"frequency_cm-1": 101, "symmetry": "B1g", "relative_intensity": null, "raman_active": true, "kinetic_energy": "K 51%, Se 37%"}, {"frequency_cm-1": 101, "symmetry": "Ag", "relative_intensity": null, "raman_active": true, "kinetic_energy": "K 86%"}, {"frequency_cm-1": 102, "symmetry": "B3g", "relative_intensity": null, "raman_active": true, "kinetic_energy": "K 74%, Se 24%"}, {"frequency_cm-1": 103, "symmetry": "Au", "relative_intensity": null, "raman_active": false, "kinetic_energy": "K 51%, Se 47%"}, {"frequency_cm-1": 103, "symmetry": "B3u (∥ a)", "relative_intensity": 18, "raman_active": false, "kinetic_energy": "Se 40%, K 34%, Ta 26%", "motion": "bends TaSe₄ groups"}, {"frequency_cm-1": 105, "symmetry": "B1g", "relative_intensity": null, "raman_active": true, "kinetic_energy": "K 73%, Se 27%"}, {"frequency_cm-1": 107, "symmetry": "B1u (∥ c)", "relative_intensity": 5, "raman_active": false, "kinetic_energy": "Se 41%, K 38%, Ta 21%", "motion": "bends TaSe₄ groups"}, {"frequency_cm-1": 108, "symmetry": "B3u (∥ a)", "relative_intensity": 0, "raman_active": false, "kinetic_energy": "Se 76%, K 21%", "motion": "bends TaSe₄ groups"}, {"frequency_cm-1": 109, "symmetry": "B3g", "relative_intensity": null, "raman_active": true, "kinetic_energy": "K 81%, Se 18%"}, {"frequency_cm-1": 109, "symmetry": "B2g", "relative_intensity": null, "raman_active": true, "kinetic_energy": "K 50%, Se 47%"}, {"frequency_cm-1": 109, "symmetry": "Ag", "relative_intensity": null, "raman_active": true, "kinetic_energy": "Se 57%, K 28%", "motion": "bends TaSe₄ groups"}, {"frequency_cm-1": 111, "symmetry": "Au", "relative_intensity": null, "raman_active": false, "kinetic_energy": "Se 65%, K 32%", "motion": "bends TaSe₄ groups"}, {"frequency_cm-1": 111, "symmetry": "B2g", "relative_intensity": null, "raman_active": true, "kinetic_energy": "K 85%"}, {"frequency_cm-1": 111, "symmetry": "B2u (∥ b)", "relative_intensity": 6, "raman_active": false, "kinetic_energy": "K 43%, Se 40%, Ta 17%"}, {"frequency_cm-1": 111, "symmetry": "B3u (∥ a)", "relative_intensity": 13, "raman_active": false, "kinetic_energy": "Se 49%, K 43%"}, {"frequency_cm-1": 112, "symmetry": "Ag", "relative_intensity": null, "raman_active": true, "kinetic_energy": "K 53%, Se 42%"}, {"frequency_cm-1": 113, "symmetry": "Au", "relative_intensity": null, "raman_active": false, "kinetic_energy": "Se 50%, K 37%", "motion": "bends TaSe₄ groups"}, {"frequency_cm-1": 115, "symmetry": "B1u (∥ c)", "relative_intensity": 12, "raman_active": false, "kinetic_energy": "Se 71%, K 22%", "motion": "bends TaSe₄ groups"}, {"frequency_cm-1": 116, "symmetry": "Ag", "relative_intensity": null, "raman_active": true, "kinetic_energy": "Se 66%, K 24%", "motion": "bends TaSe₄ groups"}, {"frequency_cm-1": 118, "symmetry": "B2u (∥ b)", "relative_intensity": 0, "raman_active": false, "kinetic_energy": "Se 52%, K 46%"}, {"frequency_cm-1": 119, "symmetry": "B1u (∥ c)", "relative_intensity": 4, "raman_active": false, "kinetic_energy": "K 52%, Se 43%"}, {"frequency_cm-1": 119, "symmetry": "B3u (∥ a)", "relative_intensity": 2, "raman_active": false, "kinetic_energy": "K 64%, Se 28%"}, {"frequency_cm-1": 122, "symmetry": "B3g", "relative_intensity": null, "raman_active": true, "kinetic_energy": "Se 62%, K 23%", "motion": "bends TaSe₄ groups"}, {"frequency_cm-1": 123, "symmetry": "B2g", "relative_intensity": null, "raman_active": true, "kinetic_energy": "K 49%, Se 36%"}, {"frequency_cm-1": 125, "symmetry": "B1g", "relative_intensity": null, "raman_active": true, "kinetic_energy": "Se 59%, K 32%", "motion": "bends TaSe₄ groups"}, {"frequency_cm-1": 128, "symmetry": "B2g", "relative_intensity": null, "raman_active": true, "kinetic_energy": "Se 49%, K 45%"}, {"frequency_cm-1": 128, "symmetry": "B3u (∥ a)", "relative_intensity": 8, "raman_active": false, "kinetic_energy": "K 73%, Se 23%"}, {"frequency_cm-1": 129, "symmetry": "Ag", "relative_intensity": null, "raman_active": true, "kinetic_energy": "K 73%, Se 20%"}, {"frequency_cm-1": 131, "symmetry": "B1u (∥ c)", "relative_intensity": 12, "raman_active": false, "kinetic_energy": "K 79%"}, {"frequency_cm-1": 135, "symmetry": "B2u (∥ b)", "relative_intensity": 29, "raman_active": false, "kinetic_energy": "K 71%, Se 29%"}, {"frequency_cm-1": 136, "symmetry": "B1g", "relative_intensity": null, "raman_active": true, "kinetic_energy": "K 70%, Se 30%"}, {"frequency_cm-1": 139, "symmetry": "Au", "relative_intensity": null, "raman_active": false, "kinetic_energy": "K 81%, Se 18%"}, {"frequency_cm-1": 140, "symmetry": "Ag", "relative_intensity": null, "raman_active": true, "kinetic_energy": "K 75%, Se 24%"}, {"frequency_cm-1": 141, "symmetry": "B3g", "relative_intensity": null, "raman_active": true, "kinetic_energy": "K 66%, Se 33%"}, {"frequency_cm-1": 143, "symmetry": "B2g", "relative_intensity": null, "raman_active": true, "kinetic_energy": "K 81%, Se 19%"}, {"frequency_cm-1": 143, "symmetry": "B1u (∥ c)", "relative_intensity": 1, "raman_active": false, "kinetic_energy": "K 82%, Se 17%"}, {"frequency_cm-1": 145, "symmetry": "B3u (∥ a)", "relative_intensity": 28, "raman_active": false, "kinetic_energy": "K 79%, Se 20%"}, {"frequency_cm-1": 263, "symmetry": "B3u (∥ a)", "relative_intensity": 1, "raman_active": false, "kinetic_energy": "Se 99%", "motion": "stretches Ta–Se symmetrically"}, {"frequency_cm-1": 263, "symmetry": "B1u (∥ c)", "relative_intensity": 1, "raman_active": false, "kinetic_energy": "Se 98%", "motion": "stretches Ta–Se symmetrically"}, {"frequency_cm-1": 263, "symmetry": "B2g", "relative_intensity": null, "raman_active": true, "kinetic_energy": "Se 99%", "motion": "stretches Ta–Se symmetrically"}, {"frequency_cm-1": 264, "symmetry": "Ag", "relative_intensity": null, "raman_active": true, "kinetic_energy": "Se 99%", "motion": "stretches Ta–Se symmetrically"}, {"frequency_cm-1": 284, "symmetry": "B3u (∥ a)", "relative_intensity": 54, "raman_active": false, "kinetic_energy": "Se 60%, Ta 39%", "motion": "stretches Ta–Se antisymmetrically"}, {"frequency_cm-1": 284, "symmetry": "Ag", "relative_intensity": null, "raman_active": true, "kinetic_energy": "Se 60%, Ta 39%", "motion": "stretches Ta–Se antisymmetrically"}, {"frequency_cm-1": 284, "symmetry": "B2u (∥ b)", "relative_intensity": 100, "raman_active": false, "kinetic_energy": "Se 58%, Ta 42%", "motion": "stretches Ta–Se antisymmetrically"}, {"frequency_cm-1": 286, "symmetry": "B1u (∥ c)", "relative_intensity": 59, "raman_active": false, "kinetic_energy": "Se 59%, Ta 40%", "motion": "stretches Ta–Se antisymmetrically"}, {"frequency_cm-1": 286, "symmetry": "Au", "relative_intensity": null, "raman_active": false, "kinetic_energy": "Se 58%, Ta 42%", "motion": "stretches Ta–Se antisymmetrically"}, {"frequency_cm-1": 287, "symmetry": "B2g", "relative_intensity": null, "raman_active": true, "kinetic_energy": "Se 62%, Ta 38%", "motion": "stretches Ta–Se antisymmetrically"}, {"frequency_cm-1": 288, "symmetry": "Ag", "relative_intensity": null, "raman_active": true, "kinetic_energy": "Se 61%, Ta 39%", "motion": "stretches Ta–Se antisymmetrically"}, {"frequency_cm-1": 291, "symmetry": "B1u (∥ c)", "relative_intensity": 30, "raman_active": false, "kinetic_energy": "Se 61%, Ta 38%", "motion": "stretches Ta–Se antisymmetrically"}, {"frequency_cm-1": 294, "symmetry": "B3u (∥ a)", "relative_intensity": 24, "raman_active": false, "kinetic_energy": "Se 61%, Ta 38%", "motion": "stretches Ta–Se antisymmetrically"}, {"frequency_cm-1": 294, "symmetry": "B3g", "relative_intensity": null, "raman_active": true, "kinetic_energy": "Se 60%, Ta 40%", "motion": "stretches Ta–Se antisymmetrically"}, {"frequency_cm-1": 296, "symmetry": "B1g", "relative_intensity": null, "raman_active": true, "kinetic_energy": "Se 61%, Ta 39%", "motion": "stretches Ta–Se antisymmetrically"}, {"frequency_cm-1": 298, "symmetry": "B2g", "relative_intensity": null, "raman_active": true, "kinetic_energy": "Se 62%, Ta 38%", "motion": "stretches Ta–Se antisymmetrically"}]}, "ground_state": {"method": "r²SCAN+rVV10", "program": "dft", "energy_above_hull_meV_per_atom": 0, "magnetic_order": "none"}, "notes_on_the_results": {"notes": ["The Born charges, as means over directions and each element's atoms, are 1.20 for K, 2.26 for Ta and −1.46 for Se. A line's dipole needn't follow from the mean Born charges, since their principal values run from 0.90 to 1.51 for K and from −2.93 to −0.71 for Se."]}, "run_times": {"this_property": ["r²SCAN+rVV10 finite-difference Γ-point phonons with their ground state (32 atoms, 3×3×3 k-mesh): 12 min on 16 vCPUs (Intel Xeon).", "r²SCAN DFPT permittivity and Born charges with their ground state (32 atoms, 3×3×3 k-mesh, further k-points of its own for the field's response): 58 s on 16 vCPUs (Intel Xeon).", "Together these used 3.4 vCPU-hours."]}}